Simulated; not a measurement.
{"material": "Hf0.5Zr0.5O2 with uncompensated vacancies on 1.56% of the O sites, stress-free", "series": ["Hf0.5Zr0.5O2 with n uncompensated anion vacancies, in a cell of 32 formula units, stress-free: the number n changes", "Fluorite oxides with 1 uncompensated anion vacancy, in a cell of 32 formula units, stress-free: the host changes"], "method": "Plane-wave PAW DFT in our DFT code, with static nuclei, in a neutral periodic cell of 32 formula units, Hf16Zr16O63. Structures were searched with the learned potential PET-MAD, which also proposed the steps, and relaxed on r²SCAN+rVV10's forces at the k-point (¼, ¼, ¼). Values in r²SCAN, PBEsol and LDA are each relaxed again in that functional, on its own lattice, and HSE06's are single points on the r²SCAN+rVV10 structures. Energies, gaps and charges are taken on four k-points that include Γ, after a search for lower electronic states, which also tries spin in the main method, and in the others if the gap is narrow. A gap is between the last filled and the first empty level there, a defect's included. The smooth cutoff is centred at 570 eV, or 510 eV in HSE06. The cell's edges are free and its angles held. The polar phase's long axis is a, its polar and spacer layers alternate along b, and its polar axis is c. Space groups are those of the pure oxides. The starting state was tested for a plateau by relaxing its atoms further, towards 0.001 eV/Å, and then its cell if they moved, and any fall of over 0.5 meV per formula unit was kept. The reversed states and any minimum on a route weren't tested so. The cations are in one fixed quasi-random arrangement. Coordinations are Hoppe's effective ones, with their weighted bond lengths. The dopants' and vacancies' sites aren't searched again in the reversed state, so it can differ in energy. Uniform reversal is a climbing elastic band on which the rows of anions along c are held in step, as is the ions' net shift along a and b. The atoms are otherwise free. A barrier is its top over the starting state. That top wasn't tested for a second unstable direction, so a lower way may lie beside it. The polarisation is half the charge that a reversal moves along c, by Berry phases. Those phases, and the images' and the reversed state's energies, are at (¼, ¼, ¼). The steepest slope is the field along c at which the band's own path would run downhill throughout. Nothing is relaxed in a field, so it only estimates the intrinsic coercive field. Real films switch by nuclei and moving walls, at lower fields. The free path holds no atoms, and its barrier depends on the cell's size. It was searched with PET-MAD, on which its way between the saddles rests. The other methods have only the saddle that is highest in the main one. PET-MAD would relax an uncompensated vacancy as a charged one, so it searched with those filled, and DFT refined the summits with them empty. So a path that begins at such a vacancy wasn't looked for.", "known_errors": ["The checks against measurements give mean differences, for r²SCAN+rVV10 unless another method is named. Our marks were set beforehand. A value's is in brackets, and changes between compositions or stresses have to be within 50% of their size, with 80% going the right way.", "The polarisation by the tetragonal route, against spontaneous ones inferred from Y-doped HfO2 films: 12% off on 3 values (mark 20%). This met our marks.", "That polarisation, against √3 times the remanent one of (111) HfO2 films with Ce, Y or Zr: 2.1 times as large on 5 values (mark 20%); the changes are 46% off; 2 of 2 go the right way. This missed our marks. A remanent value counts only the part of a film that is polar and switches.", "The steepest slope of a uniform reversal's energy against its polarisation, on the route where it's least, against the coercive fields along c of (111) HfO2 films with Ce, Y or Zr: 7.7 times as large on 5 values (mark 50%). This missed our marks. Films switch by nuclei and moving walls.", "Barriers have no measured values. Other dopants weren't checked, nor the effects of vacancies or strain.", "VASP's r²SCAN+rVV10 differs by 4% on 22 barriers (of 74 meV per formula unit on average).", "In undoped crystals, on 24 barriers (of 106 meV per formula unit on average), the differences from the RPA are 5% for r²SCAN+rVV10, 7% for r²SCAN, 5% for PBEsol, 9% for LDA and 12% for HSE06.", "The free path is searched twice, the second time harder, and the lower sound one is kept. ", "Our DFT code warns that the Berry phases' mesh is coarse, but 2×2×4 k-points changed 15 polarisations by 0.3% at most.", "Another quasi-random arrangement of the dopants changed 48 uniform barriers by 11% on average, and 37 meV per formula unit at most."], "doubts": ["Some of these results are doubtful; see the notes after them."], "starting_state": {"r²SCAN+rVV10": {"a_b_c_A": [5.249, 5.04, 5.054], "volume_per_cation_site_A3": 33.43, "by_element": {"Hf": {"coordination": 6.8, "bond_A": 2.133, "bader_charge_e": 2.73}, "Zr": {"coordination": 6.5, "bond_A": 2.143, "bader_charge_e": 2.62}, "O": {"coordination": 3.4, "bond_A": 2.136, "bader_charge_e": -1.36}}, "mean_anion_shifts_from_fluorite_A": {"tetragonal_along_a": 0.359, "polar_along_c": 0.296, "antipolar_along_c": 0.292}}, "gap_eV": {"r²SCAN+rVV10": 1.78, "HSE06": 2.42}}, "uniform_reversal": {"by the tetragonal structure": {"motion": "The threefold oxygens go back through their fluorite sites, and the same layers end polar.", "barrier_meV_per_formula_unit": {"r²SCAN+rVV10": 61.1, "r²SCAN": 59.9, "PBEsol": 58.7, "LDA": 56.5, "HSE06": 58.1}, "polarisation_uC_per_cm2": {"r²SCAN+rVV10": 54.8, "r²SCAN": 52.7, "PBEsol": 55.4, "LDA": 57.7}, "steepest_slope_as_a_field_there_and_back_MV_per_cm": {"r²SCAN+rVV10": [14.6, 14.3], "r²SCAN": [14.3, 13.9], "PBEsol": [14.7, 13.8], "LDA": [14.6, 14.4]}, "reversed_state's_energy_meV_per_formula_unit": {"r²SCAN+rVV10": -0.3, "r²SCAN": -0.3, "PBEsol": -0.3, "LDA": -0.3}, "r²SCAN+rVV10": {"tetragonal_minimum": "yes", "anions'_mean_travel_against_the_cations_A": 0.592, "effective_charge_of_an_anion_over_that_travel_e": -1.96, "images": {"charge_switched_uC_per_cm2": [0.0, 6.9, 14.1, 22.5, 32.9, 41.6, 54.8, 67.5, 76.4, 86.7, 95.3, 102.7, 109.6], "energy_meV_per_formula_unit": [0.0, 7.4, 27.1, 50.5, 61.2, 56.9, 51.3, 56.3, 60.5, 50.3, 26.7, 7.0, -0.3], "largest_force_left_eV_per_A": 0.08}}, "top": {"r²SCAN+rVV10": {"a_b_c_A": [5.212, 5.068, 5.072], "volume_per_cation_site_A3": 33.5, "by_element": {"Hf": {"coordination": 6.3, "bond_A": 2.124, "bader_charge_e": 2.73}, "Zr": {"coordination": 6.2, "bond_A": 2.14, "bader_charge_e": 2.62}, "O": {"coordination": 3.2, "bond_A": 2.131, "bader_charge_e": -1.36}}, "mean_anion_shifts_from_fluorite_A": {"tetragonal_along_a": 0.295, "polar_along_c": 0.109, "antipolar_along_c": 0.074}}, "gap_eV": {"r²SCAN+rVV10": 1.65, "HSE06": 2.3}}}, "with the layers changing roles": {"motion": "The spacer layers turn polar as the polar ones turn into spacers. Halfway is the Pbcn structure, or the tetragonal one where the antipolar shift vanishes.", "barrier_meV_per_formula_unit": {"r²SCAN+rVV10": 61.1, "r²SCAN": 60.0, "PBEsol": 58.8, "LDA": 56.5, "HSE06": 58.2}, "polarisation_uC_per_cm2": {"r²SCAN+rVV10": 54.3, "r²SCAN": 52.2, "PBEsol": 54.9, "LDA": 57.3}, "steepest_slope_as_a_field_there_and_back_MV_per_cm": {"r²SCAN+rVV10": [14.6, 12.4], "r²SCAN": [13.9, 12.2], "PBEsol": [14.7, 12.0], "LDA": [14.5, 12.3]}, "reversed_state's_energy_meV_per_formula_unit": {"r²SCAN+rVV10": 8.2, "r²SCAN": 8.2, "PBEsol": 7.8, "LDA": 7.0}, "antipolar_shift_near_halfway_A": {"r²SCAN+rVV10": 0.0, "r²SCAN": 0.0, "PBEsol": 0.0, "LDA": 0.0}, "r²SCAN+rVV10": {"anions'_mean_travel_against_the_cations_A": 0.579, "effective_charge_of_an_anion_over_that_travel_e": -1.99, "images": {"charge_switched_uC_per_cm2": [0.0, 5.8, 11.9, 18.3, 25.3, 33.2, 42.1, 53.2, 65.5, 75.9, 83.2, 90.1, 96.1, 102.1, 108.7], "energy_meV_per_formula_unit": [0.0, 5.3, 20.4, 39.9, 55.7, 61.2, 56.8, 51.9, 55.5, 59.9, 55.5, 42.9, 27.7, 14.3, 8.2], "largest_force_left_eV_per_A": 0.07}}, "top": {"r²SCAN+rVV10": {"a_b_c_A": [5.213, 5.068, 5.072], "volume_per_cation_site_A3": 33.49, "by_element": {"Hf": {"coordination": 6.3, "bond_A": 2.123, "bader_charge_e": 2.73}, "Zr": {"coordination": 6.2, "bond_A": 2.141, "bader_charge_e": 2.62}, "O": {"coordination": 3.2, "bond_A": 2.131, "bader_charge_e": -1.36}}, "mean_anion_shifts_from_fluorite_A": {"tetragonal_along_a": 0.295, "polar_along_c": 0.107, "antipolar_along_c": 0.072}}, "gap_eV": {"r²SCAN+rVV10": 1.66, "HSE06": 2.31}}}, "across the cation planes": {"motion": "The threefold oxygens go on through a plane of cations, by the Pbcm structure. That moves charge the opposite way to the other two routes.", "barrier_meV_per_formula_unit": {"r²SCAN+rVV10": 138.1, "r²SCAN": 153.1, "PBEsol": 141.1, "LDA": 134.0, "HSE06": 173.0}, "polarisation_uC_per_cm2": {"r²SCAN+rVV10": 66.3, "r²SCAN": 67.9, "PBEsol": 66.1, "LDA": 65.7}, "steepest_slope_as_a_field_there_and_back_MV_per_cm": {"r²SCAN+rVV10": [14.8, 14.8], "r²SCAN": [15.8, 15.9], "PBEsol": [15.3, 15.3], "LDA": [15.3, 15.2]}, "reversed_state's_energy_meV_per_formula_unit": {"r²SCAN+rVV10": 0.0, "r²SCAN": -0.1, "PBEsol": -0.1, "LDA": 0.0}, "r²SCAN+rVV10": {"anions'_mean_travel_against_the_cations_A": 0.691, "effective_charge_of_an_anion_over_that_travel_e": -2.03, "images": {"charge_switched_uC_per_cm2": [0.0, 7.3, 17.7, 32.3, 49.1, 66.3, 83.6, 100.2, 115.0, 125.4, 132.7], "energy_meV_per_formula_unit": [0.0, 7.3, 33.6, 78.7, 121.2, 138.0, 121.2, 79.1, 33.6, 7.4, 0.0], "largest_force_left_eV_per_A": 0.08}}, "top": {"r²SCAN+rVV10": {"a_b_c_A": [5.283, 5.004, 4.913], "volume_per_cation_site_A3": 32.47, "by_element": {"Hf": {"coordination": 6.1, "bond_A": 2.114, "bader_charge_e": 2.72}, "Zr": {"coordination": 6.0, "bond_A": 2.13, "bader_charge_e": 2.6}, "O": {"coordination": 3.1, "bond_A": 2.109, "bader_charge_e": -1.35}}, "mean_anion_shifts_from_fluorite_A": {"tetragonal_along_a": 0.38, "polar_along_c": 0.624, "antipolar_along_c": 0.624}}, "gap_eV": {"r²SCAN+rVV10": 2.13, "HSE06": 2.76}}}}, "easiest_uniform_route": {"r²SCAN+rVV10": "by the tetragonal structure or with the layers changing roles (within 2 meV)", "r²SCAN": "by the tetragonal structure or with the layers changing roles (within 2 meV)", "PBEsol": "by the tetragonal structure or with the layers changing roles (within 2 meV)", "LDA": "by the tetragonal structure or with the layers changing roles (within 2 meV)", "HSE06": "by the tetragonal structure or with the layers changing roles (within 2 meV)"}, "lowest_free_path_found": {"search": "PET-MAD relaxed 14 paths, towards 3 reversed states. The one that was kept, by its r²SCAN+rVV10 top, began as the route across the cation planes, taken by single rows of oxygen. It has 4 high summits in PET-MAD, of which r²SCAN+rVV10 refined 3.", "barrier_meV_per_formula_unit": {"r²SCAN+rVV10": 55.0}, "PET-MAD": {"deepest_well_on_the_way_under_both_polar_states_meV_per_formula_unit": 14}, "r²SCAN+rVV10": {"barrier_eV_per_cell": 1.76, "barrier_over_the_lowest_uniform_one": 0.9, "rows_of_oxygen_at_the_top": {"under a fifth of the way": 5, "on their way": 3, "over four fifths of the way": 0}}, "top": {"r²SCAN+rVV10": {"a_b_c_A": [5.249, 5.012, 5.035], "volume_per_cation_site_A3": 33.12, "by_element": {"Hf": {"coordination": 6.7, "bond_A": 2.13, "bader_charge_e": 2.73}, "Zr": {"coordination": 6.4, "bond_A": 2.141, "bader_charge_e": 2.61}, "O": {"coordination": 3.3, "bond_A": 2.131, "bader_charge_e": -1.35}}, "mean_anion_shifts_from_fluorite_A": {"tetragonal_along_a": 0.366, "polar_along_c": 0.451, "antipolar_along_c": 0.451}}, "gap_eV": {"r²SCAN+rVV10": 1.95, "HSE06": 2.6}}}, "changes": {"from": "Hf0.5Zr0.5O2, stress-free", "the barrier to uniform reversal by the tetragonal structure, in meV per formula unit": {"r²SCAN+rVV10": -1.1, "r²SCAN": -1.2, "PBEsol": -0.5, "LDA": -0.4, "methods_agree_on_the_sign": "too close to tell"}, "the barrier to uniform reversal with the layers changing roles, in meV per formula unit": "Not compared, as the two cases' bands pass by different structures halfway.", "the barrier to uniform reversal across the cation planes, in meV per formula unit": {"r²SCAN+rVV10": -10.1, "r²SCAN": -8.7, "PBEsol": -11.3, "LDA": -14.3, "HSE06": -8.5, "methods_agree_on_the_sign": "yes"}, "the barrier on the lowest free path found, in meV per formula unit": {"r²SCAN+rVV10": -1.8, "methods_agree_on_the_sign": "too close to tell among these, but there is no value in r²SCAN, PBEsol and LDA"}, "the polarisation that reverses by the tetragonal structure, in μC/cm²": {"r²SCAN+rVV10": 1.0, "r²SCAN": 0.7, "PBEsol": 0.9, "LDA": 1.0, "methods_agree_on_the_sign": "yes"}, "the polarisation that reverses across the cation planes, in μC/cm²": {"r²SCAN+rVV10": -1.0, "r²SCAN": -0.6, "PBEsol": -0.9, "LDA": -1.0, "methods_agree_on_the_sign": "yes"}}, "r²SCAN+rVV10_structure_at_the_top_by_the_tetragonal_structure": {"cell_A": [[10.425, 0.0, 0.0], [0.0, 10.136, 0.0], [0.0, 0.0, 10.145]], "fractional_positions": {"Hf": "0.0034 0.0001 0.0123; 0.0049 0.0020 0.5114; 0.9923 0.2451 0.7595; 0.0066 0.5032 0.5122; 0.9925 0.7460 0.2609; 0.2548 0.2468 0.5113; 0.2564 0.7469 0.5120; 0.4968 0.2493 0.2625; 0.4918 0.2474 0.7612; 0.5043 0.5022 0.0135; 0.5056 0.5020 0.5114; 0.4967 0.7482 0.2628; 0.7432 0.0010 0.7612; 0.7566 0.2469 0.0102; 0.7539 0.2468 0.5119; 0.7558 0.7474 0.0102", "Zr": "0.9931 0.2486 0.2622; 0.0063 0.5047 0.0069; 0.9987 0.7454 0.7661; 0.2446 0.0031 0.2649; 0.2424 0.0016 0.7623; 0.2525 0.2495 0.0146; 0.2454 0.5009 0.2621; 0.2467 0.5008 0.7627; 0.2543 0.7522 0.0180; 0.5055 0.0050 0.0138; 0.5052 0.0025 0.5124; 0.4920 0.7493 0.7643; 0.7461 0.0016 0.2622; 0.7449 0.5025 0.2617; 0.7446 0.5007 0.7617; 0.7558 0.7469 0.5133", "O": "0.1469 0.1278 0.1394; 0.1031 0.1329 0.3914; 0.1460 0.1347 0.6408; 0.0998 0.1299 0.8905; 0.0930 0.3822 0.1551; 0.1590 0.3882 0.4077; 0.0885 0.3873 0.6565; 0.1595 0.3935 0.9094; 0.1461 0.6267 0.1346; 0.1037 0.6346 0.3910; 0.1486 0.6371 0.6469; 0.0937 0.8808 0.1520; 0.1599 0.8880 0.4083; 0.0879 0.8902 0.6551; 0.1521 0.8757 0.8984; 0.3978 0.1220 0.1414; 0.3539 0.1188 0.3911; 0.3959 0.1163 0.6412; 0.3502 0.1232 0.8899; 0.3445 0.3669 0.1517; 0.4080 0.3643 0.4031; 0.3403 0.3601 0.6525; 0.4083 0.3702 0.8996; 0.3988 0.6207 0.1408; 0.3532 0.6176 0.3910; 0.3986 0.6166 0.6401; 0.3444 0.6240 0.8909; 0.3447 0.8662 0.1591; 0.4095 0.8609 0.4078; 0.3387 0.8618 0.6560; 0.4051 0.8700 0.9051; 0.6484 0.1349 0.1410; 0.6029 0.1327 0.3904; 0.6465 0.1320 0.6407; 0.6018 0.1342 0.8901; 0.5896 0.3897 0.1558; 0.6579 0.3852 0.4050; 0.5893 0.3854 0.6545; 0.6596 0.3878 0.9079; 0.6481 0.6352 0.1408; 0.6026 0.6306 0.3899; 0.6473 0.6306 0.6402; 0.6007 0.6321 0.8919; 0.5917 0.8884 0.1565; 0.6588 0.8854 0.4051; 0.5898 0.8868 0.6568; 0.6575 0.8857 0.9051; 0.8983 0.1152 0.1402; 0.8523 0.1191 0.3918; 0.8958 0.1153 0.6406; 0.8511 0.1147 0.8907; 0.8379 0.3590 0.1575; 0.9084 0.3652 0.4076; 0.8386 0.3588 0.6571; 0.9098 0.3594 0.9052; 0.8970 0.6167 0.1412; 0.8550 0.6191 0.3905; 0.8989 0.6153 0.6410; 0.8562 0.6171 0.8914; 0.8422 0.8624 0.1523; 0.9094 0.8666 0.4000; 0.8392 0.8633 0.6540; 0.9063 0.8630 0.9051"}}, "notes_on_the_results": {"doubts": ["r²SCAN+rVV10 found no saddle near the free path's top, which was only relaxed across PET-MAD's path, and wasn't relaxed in other functionals."]}, "run_times": ["tighter r²SCAN+rVV10 relaxations of the phases in our DFT code, 4 runs (95 atoms): 46 to 83 s each on 8 vCPUs (AMD EPYC, Intel Xeon).", "one route's r²SCAN+rVV10 relaxations and elastic bands in our DFT code, with starts and steps from PET-MAD, 2 runs (95 atoms): 1,232 to 2,442 s each on 8 vCPUs (AMD EPYC).", "one route's r²SCAN+rVV10 relaxations and elastic bands in our DFT code, with starts and steps from PET-MAD (95 atoms): 1,551 s on 4 vCPUs (AMD EPYC).", "a search for paths with PET-MAD, and its r²SCAN+rVV10 saddles in our DFT code, 2 runs (95 atoms): 1,546 to 2,481 s each on 16 vCPUs (AMD EPYC).", "r²SCAN+rVV10 single points in our DFT code, with a search for lower electronic states and Bader charges (95 atoms): 1,303 s on 16 vCPUs (AMD EPYC).", "the phases, bands and saddle relaxed again in r²SCAN, in our DFT code, with steps from PET-MAD (95 atoms): 2,780 s on 8 vCPUs (AMD EPYC).", "tighter r²SCAN relaxations of the phases in our DFT code (95 atoms): 219 s on 8 vCPUs (AMD EPYC).", "r²SCAN single points in our DFT code, with a search for lower electronic states (95 atoms): 236 s on 16 vCPUs (AMD EPYC).", "the phases, bands and saddle relaxed again in PBEsol, in our DFT code, with steps from PET-MAD (95 atoms): 1,272 s on 8 vCPUs (AMD EPYC).", "tighter PBEsol relaxations of the phases in our DFT code (95 atoms): 231 s on 8 vCPUs (Intel Xeon).", "PBEsol single points in our DFT code, with a search for lower electronic states (95 atoms): 53 s on 16 vCPUs (AMD EPYC).", "the phases, bands and saddle relaxed again in LDA, in our DFT code, with steps from PET-MAD (95 atoms): 1,393 s on 8 vCPUs (AMD EPYC).", "tighter LDA relaxations of the phases in our DFT code (95 atoms): 116 s on 8 vCPUs (AMD EPYC).", "LDA single points in our DFT code, with a search for lower electronic states (95 atoms): 63 s on 16 vCPUs (AMD EPYC).", "HSE06 single points in our DFT code, with a search for lower electronic states (95 atoms): 66 s on one H200.", "r²SCAN+rVV10 single points in our DFT code, with a search for lower electronic states and Berry phases (95 atoms): 898 s on 16 vCPUs (AMD EPYC).", "r²SCAN single points in our DFT code, with a search for lower electronic states and Berry phases (95 atoms): 920 s on 16 vCPUs (AMD EPYC).", "PBEsol single points in our DFT code, with a search for lower electronic states and Berry phases (95 atoms): 231 s on 16 vCPUs (AMD EPYC).", "LDA single points in our DFT code, with a search for lower electronic states and Berry phases (95 atoms): 196 s on 16 vCPUs (AMD EPYC)."]}